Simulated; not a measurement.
{"formula": "SrBi2Nb2O9", "space_group": "Cmc2_1", "property": "the electronic and static permittivities, Born charges and optical vibrations at Γ", "method": {"name": "the dielectric response, starting from the crystal as relaxed in PBE+D3", "program": "our DFT code", "run_in": "PBE+D3", "as_run": ["Our DFT code calculated the response to a field and the vibrations at Γ by perturbation theory in PBE+D3, for the relaxed crystal."], "by_quantity": ["birefringence: PBE+D3, of the electrons alone, at long wavelengths; in size", "refractive index: PBE+D3, of the electrons alone, at long wavelengths"], "in_general": "Perturbation theory gives the electronic permittivity and, except in most magnets, the Born charges. Where it can't take the ground state's functional, another stands in. Harmonic vibrations give the ions' part. Against measurements, r²SCAN's electronic permittivity was typically 5% off (HSE06's 2%), at worst 31% high or 66% low, and the top frequency 3%. Across 120 crystals, r²SCAN's static permittivity was typically 4% off below 20, and 21% above. Our DFT code gives the electrons' response and force constants. A repeat uses VASP. Our own scripts take slopes where runs give only forces or Berry phases, impose symmetry and sum rules, find the modes, and apply Gonze and Lee's formulas."}, "notes": ["Our DFT code calculated the response to a field and the vibrations at Γ by perturbation theory in PBE+D3, for the relaxed crystal."], "structure": {"cell": {"a": 24.898, "b": 5.569, "c": 5.581}, "sites": [["Sr", "4a", 0, 0.2482, 0], ["Bi", "8b", 0.1995, 0.221, 0.0596], ["Nb", "8b", 0.0841, 0.2516, 0.4922], ["O", "4a", 0, 0.302, 0.4583], ["O", "8b", 0.0676, 0.0244, 0.7388], ["O", "8b", 0.0866, 0.4669, 0.1861], ["O", "8b", 0.1575, 0.1807, 0.4604], ["O", "8b", 0.2484, 0.4877, 0.2772]], "relaxed_in": "PBE+D3", "starting_structure": "a calculated one from the Materials Project"}, "values": {"electronic_permittivity": 6.0, "static_permittivity": 98.6, "refractive_index": 2.45, "birefringence": 0.042, "lowest_optical_vibration_at_Γ_in_cm⁻¹": 38, "highest_vibration_at_Γ_without_the_longitudinal_shift_in_cm⁻¹": 861, "highest_vibration_at_Γ_with_the_longitudinal_shift_in_cm⁻¹": 861}, "notes_on_the_results": {"notes": ["Electronic permittivity ε∞, with the ions held: 5.94 along a, 6.13 along b and 5.93 along c, with a mean of 6.00. Well below the gap and above the vibrations, the mean gives a refractive index of 2.450, and the birefringence is 0.042.", "Born charges in e, as means over directions, with their range over an element's sites: Sr +2.56, Bi +4.57, Nb +7.60, O −3.18 to −2.79.", "Static permittivity, with the ions free and the cell held: 189 along a, 55.9 along b and 50.8 along c, with a mean of 98.6. Of the 92.6 that the ions add to the mean, 52.9 comes from the vibration at 38 cm⁻¹ (kinetic energy 56% Bi and 30% O). The polar vibrations' mean frequency, weighted by what each adds and taken over inverse squares, is 48 cm⁻¹.", "Optical vibrations at Γ, without the longitudinal shift, run from 38 to 861 cm⁻¹, and number 81. The lowest one's kinetic energy is 56% Bi and 30% O, and the highest one's 99% O. With the field that a long polar wave brings, the highest frequency in any direction is 861 cm⁻¹."]}, "run_times": {"this_calculation": ["Our DFT code, PBE+D3 DFPT Γ-point phonons, permittivity and Born charges with their ground state (28 atoms, 48 k-points, 96-point k-mesh for the field's response in a reduced basis): 21 min on 16 vCPUs (AMD EPYC)."]}}